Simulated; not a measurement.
{"molecule": "Mo(CO)2(NO)", "what": "The cross section and rate for the ionisation of dicarbonyl(nitrosyl)molybdenum by electrons, with its polarisability, in the gas", "formula": "C2MoNO3", "ligands": {"CO": "carbonyl", "NO": "nitrosyl"}, "about": "Each species is calculated as one molecule in vacuum, in its lowest form found. Molecules are chosen to fill series, and some have never been made.", "series": ["The ions of M(CO)2(NO), in the gas", "The ions of Mo(CO)2L (L neutral), in the gas", "The ions of Mo(CO)ₙ(NO), in the gas"], "method": {"structure": "The lowest form found of the neutral, a doublet, from starts that the learned potential OrbMol-v2 proposed. It was relaxed in ωB97X-D3(BJ), in PySCF.", "cross_section": "The binary-encounter-Bethe (BEB) model of Kim and Rudd (Phys. Rev. A 50, 3954), a formula with no fitted constant, on the binding and kinetic energies of Hartree–Fock orbitals from PySCF 2.15.1. Those are in def2-TZVP. The level with the largest share (90%) of the orbital that ωB97X-D3(BJ)'s ion lacks is moved to ωB97M-V's vertical ionisation energy, as is any that lies above that, and the others keep Hartree–Fock's energies, which are often too deep. The rates depend strongly on those levels, so they're rougher than the peak. It's the total over all the ions that a collision gives, but leaves out excitation followed by autoionisation. Orbitals of like energies are listed together. Atoms beyond Ne have that basis uncontracted, and SBKJC core potentials, after Huo and Kim (Chem. Phys. Lett. 319, 576). Ionisation from those cores is left out.", "on_G₀W₀'s_levels": "The same sum, on ωB97X-D3(BJ)'s orbitals in that basis, with their binding energies from PySCF's G₀W₀ (density-fitted, by analytic continuation), and with no level moved. Each estimates a band of the photoelectron spectrum, without spin–orbit coupling, though beyond about 20 eV a real band often breaks up into satellites. Levels that DFT puts deeper than 40 eV only keep DFT's energies, and are marked so. A level's make-up is Löwdin's, in the free atoms' orbitals. Each spin has levels of its own, which only roughly stand for the ion's multiplets.", "dipole_and_polarisability": "ωB97M-V without its VV10 term, in PySCF, with all electrons in x2c-TZVPPall and diffuse functions. The polarisability is the electronic part alone, from the dipole in small static fields."}, "checks_against_measurements": ["On 1 measured peak cross section of a transition metal's compound, BEB on Hartree–Fock's levels is off by 0.30 Å² (2.0%), but that is too few to judge. BEB on G₀W₀'s levels is off by 9.7%.", "The rates, and the cross sections away from the peak, aren't checked.", "On 23 measured first photoelectron bands of transition metals' compounds (mostly closed shells), G₀W₀ is off by a mean of 0.25 eV (2.6%) and at most 0.7 eV, which passes the limit of 5% that was set beforehand. Their deeper levels aren't checked.", "On 16 measured polarisabilities (of hydrides, halides, three metallocenes and OsO4), ωB97M-V is off by a mean of 0.31 Å³ (3.6%), which passes the limit of 6% that was set beforehand, as do its trends. It had no case like this one, so this counts as unchecked."], "doubts": ["Some of these results are doubtful; see the notes after them."], "vertical_ionisation_energy_eV": {"ωB97M-V": 7.04, "PBE0-D3(BJ)": 7.21, "r²SCAN-D4": 7.21, "B2GP-PLYP-D3(BJ)": 6.37, "CCSD(T)": 6.96}, "Hartree–Fock_orbitals_[binding_eV,kinetic_eV,electrons]": [[7.5, 42.6, 1, "moved to the ionisation energy"], [9.0, 46.1, 1], [9.8, 50.9, 2], [10.1, 52.9, 1], [10.3, 57.9, 1], [10.8, 60.0, 1], [15.1, 48.2, 2], [16.4, 52.7, 3], [17.0, 51.5, 3], [17.4, 51.8, 4], [17.6, 63.5, 1], [17.9, 49.9, 2], [18.9, 65.9, 1], [19.3, 55.2, 2], [21.3, 68.6, 2], [21.9, 67.0, 2], [22.9, 71.0, 1], [26.6, 74.7, 1], [40.1, 75.6, 3], [40.8, 77.2, 2], [42.0, 76.7, 1], [49.8, 49.1, 3], [51.6, 49.0, 3], [81.7, 32.5, 2], [309.4, 436.2, 4], [426.1, 602.0, 2], [561.2, 794.4, 6]], "BEB_cross_section_Å²": {"8 eV": 0.12, "10 eV": 0.462, "12 eV": 1.23, "15 eV": 2.33, "20 eV": 4.41, "30 eV": 8.27, "50 eV": 11.8, "70 eV": 12.9, "100 eV": 13.1, "200 eV": 11.0, "500 eV": 6.83, "1000 eV": 4.24}, "its_peak": {"eV": 88, "Å²": 13.1}, "BEB_rate_coefficient_for_Maxwellian_electrons_m³_per_s": {"kT = 2 eV": {"value": 6.6e-16, "with_the_methods'_highest_and_lowest_ionisation_energies": [6.1e-16, 8.8e-16]}, "kT = 3 eV": {"value": 3.7e-15, "with_the_methods'_highest_and_lowest_ionisation_energies": [3.6e-15, 4.4e-15]}, "kT = 5 eV": {"value": 1.9e-14, "with_the_methods'_highest_and_lowest_ionisation_energies": [1.8e-14, 2.1e-14]}, "kT = 10 eV": {"value": 8.8e-14, "with_the_methods'_highest_and_lowest_ionisation_energies": [8.7e-14, 9.2e-14]}}, "on_G₀W₀'s_levels": {"G₀W₀_levels_[binding_eV,kinetic_eV,electrons,make-up]": [[7.0, 48.3, 1, "36% Mo 4d, 21% O 2p"], [8.4, 51.3, 3, "65% Mo 4d, 25% O 2p"], [8.7, 53.6, 2, "57% Mo 4d, 32% O 2p"], [9.1, 57.0, 1, "42% Mo 4d, 40% O 2p"], [14.4, 55.6, 2, "42% O 2p, 20% C 2p"], [14.8, 53.4, 4, "54% O 2p, 25% C 2p"], [15.1, 52.9, 5, "55% O 2p, 25% C 2p"], [15.5, 50.5, 4, "50% O 2p, 23% N 2p"], [15.9, 53.8, 1, "45% O 2p, 40% N 2p"], [16.2, 66.0, 2, "44% O 2p, 24% N 2p"], [18.1, 68.9, 2, "50% O 2p, 20% C 2s"], [18.5, 64.9, 2, "42% O 2p, 26% C 2s"], [20.8, 74.7, 1, "36% N 2s, 23% O 2s"], [21.4, 75.1, 1, "37% N 2s, 23% O 2s"], [33.9, 78.2, 4, "57% O 2s"], [34.8, 76.0, 2, "47% O 2s, 26% N 2s"], [45.1, 49.2, 6, "96% Mo 4p", "DFT's"], [72.0, 32.8, 2, "95% Mo 4s", "DFT's"], [282.6, 435.4, 4, "99% C 1s", "DFT's"], [395.8, 601.4, 2, "100% N 1s", "DFT's"], [524.6, 793.7, 6, "100% O 1s", "DFT's"]], "BEB_cross_section_Å²": {"8 eV": 0.122, "10 eV": 0.953, "12 eV": 1.98, "15 eV": 3.3, "20 eV": 6.39, "30 eV": 10.9, "50 eV": 14.8, "70 eV": 15.9, "100 eV": 15.9, "200 eV": 13.2, "500 eV": 8.02, "1000 eV": 4.94}, "its_peak": {"eV": 82, "Å²": 16.0}, "BEB_rate_coefficient_for_Maxwellian_electrons_m³_per_s": {"kT = 2 eV": 1e-15, "kT = 3 eV": 5.6e-15, "kT = 5 eV": 2.7e-14, "kT = 10 eV": 1.2e-13}, "agreement": "Its first level, at 6.96 eV, is 1% below ωB97M-V's vertical ionisation energy. Its peak is 22% above that on Hartree–Fock's levels, and its rate at kT = 3 eV is 52% above theirs."}, "in_ωB97M-V": {"dipole_moment_D": 5.2, "mean_polarisability_Å³": 14.2}, "atoms_in_ωB97X-D3(BJ)_Å": "Mo 0.000 0.000 0.000; C 1.700 -0.745 -0.559; O 2.740 -1.190 -0.768; C 1.063 1.577 0.375; O 1.723 2.481 0.626; N 0.070 -0.501 1.719; O 0.420 -0.804 2.797", "notes_on_the_results": {"doubts": ["The double hybrid lies 0.67 eV outside the other functionals' range for the vertical ionisation energy. Either side may be wrong, as where one determinant describes a species badly.", "In the reference determinant of CCSD(T), Mo(CO)2(NO) is a mixture of spins (⟨S²⟩ is 0.92, against 0.75 for a pure doublet), which makes CCSD(T) and B2GP-PLYP-D3(BJ) less sure."]}, "run_times": ["ωB97X-D3(BJ) relaxations of a neutral species, with its vibrations, and its single points in four functionals and with spin–orbit coupling, and its ions at that structure, its Hartree–Fock orbitals and its dipole in small fields, in PySCF (7 atoms): 1,422 s on 8 vCPUs (AMD EPYC).", "ωB97X-D3(BJ) single points of a neutral and its cation, with the neutral's Hartree–Fock orbitals and G0W0 levels, in PySCF (7 atoms): 97 s on 4 vCPUs (Intel Xeon)."]}